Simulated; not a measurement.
{"formula": "BaAgP3O9", "space_group": "P2_12_12_1", "property": "point defect", "of": {"defect": "Ag vacancy"}, "method": {"name": "r²SCAN supercell at one k-point, searched from several starting structures in PBEsol, corrected for its size, and set against HSE06's band edges", "program": "VASP 6.6.1, with our DFT code for the band edges and the permittivity, and pydefect 0.10.1 for the correction", "known_error": "This sort of defect wasn't checked systematically, but donors' levels deeper than 0.1 eV were 0.4 eV from measured ones on average, and anion vacancies' 0.6 eV; formation energies were 0.5 eV off for Schottky and Frenkel pairs, nearly all in halides, and a like calculation of neutral oxygen vacancies was 0.8 eV off."}, "notes": ["Charges from +1 to −1 were calculated, in a supercell of 112 atoms whose images lie 11.8 Å apart. There, at one mean-value k-point, away from Γ, VASP relaxed six defect structures with PBEsol, and then, with r²SCAN, the best at each charge that the defect held. A relaxation stops, often at its first step in the second functional, once it is predicted to gain under 4 meV more in the first or 8 meV in the second, and that gain is counted. One that runs out of steps may have up to 50 meV left. The size correction (after Kumagai and Oba) uses a static permittivity of 6.3 to 7.2 by axis.", "The remaining notes are on the crystal's structure and ground state.", "r²SCAN puts Cu's and Ag's filled d levels too high, so such a compound's gap is typically 0.8 to 1.5 eV too narrow, and can close."], "caution": "Some of these results are doubtful; see the notes after them.", "values": {"stable_charges": null, "transition_levels": null, "formation_energy_with_fermi_level_at_valence_band_top_eV": null, "formation_energy_with_fermi_level_in_mid_gap_eV": null}, "structure": {"cell": {"a": 5.91, "b": 11.113, "c": 12.358}, "sites": [["Ag", "4a", 0.1029, 0.0166, 0.3665], ["Ba", "4a", 0.0958, 0.3904, 0.4187], ["P", "4a", 0.0896, 0.2956, 0.6854], ["P", "4a", 0.1055, 0.6537, 0.6432], ["P", "4a", 0.1113, 0.9138, 0.6317], ["O", "4a", -0.0075, 0.0627, 0.9308], ["O", "4a", 0.0139, 1.001, 0.5526], ["O", "4a", 0.0837, 0.1797, 0.763], ["O", "4a", 0.0766, 0.4021, 0.7732], ["O", "4a", 0.1062, 0.7815, 0.5806], ["O", "4a", 0.1154, 0.7979, 0.886], ["O", "4a", 0.1633, 0.0587, 0.1796], ["O", "4a", 0.1733, 0.3673, 0.1978], ["O", "4a", 0.1886, 0.6994, 0.1287]], "relaxed_in": "r²SCAN", "starting_structure": "a measured one from the Crystallography Open Database"}, "ground_state": {"method": "r²SCAN", "program": "our DFT code", "energy_above_hull_meV_per_atom": 0, "magnetic_order": "none"}, "notes_on_the_results": {"notes": ["The band edges are HSE06's, by our DFT code, 5.1 eV apart. Aligned by the mean electrostatic potential, HSE06's valence-band top lies 1.03 eV below r²SCAN's, and its conduction-band bottom 0.46 eV above r²SCAN's, whose gap is 3.65 eV with the supercell's settings. Unless it is said below, a deep level stays put while those edges move, so its depth changes by that edge's shift.", "The defect's levels aren't settled, since at a charge of +1 a run didn't finish or didn't settle.", "The study goes on without counting those runs of the defect, so none of the numbers below is settled. That leaves no calculated state at a charge of +1, though one there may be stable. It may lie far lower, so any formation energy below may be far too high, and any charge beyond those that were calculated is a guess. As the Fermi level rises through the gap, the defect's charge goes from 0 to −1. (0/−1) lies 1.77 eV above the valence-band top and 3.36 eV below the conduction-band bottom: its hole traps itself on a single Ag (one with 6 O neighbours). That comes from the closed shell's own orbital, counted from the band edge, which avoids the self-interaction that spreads such a carrier. This level moves with that edge, so HSE06's shift is no part of its depth.", "At a charge of −1, its 6 nearest O (at first 2.36 to 2.67 Å away) move about 0.15 Å outwards. At a charge of 0 the defect has the trapped hole. 80% of its orbital is on one Ag. The Ag's 6 bonds to O, of 2.38 to 2.63 Å, shorten by between 0.02 and 0.32 Å.", "Formation energy, not settled: −0.66 eV with the Fermi level in mid-gap (0.13 eV at the valence-band top and −3.23 eV at the conduction-band bottom), under the conditions of growth that favour the defect most, with a chemical potential, counted from the element at 0 K, of −0.47 eV for Ag, in equilibrium with O₂ gas at 1000 K and 1 bar and solid Ba₂P₆O₁₇ from the Materials Project. Under the conditions that favour it least, it costs 0.47 eV more. Where the energy is below zero, the defect would form until it had moved the Fermi level.", "At a charge of 0 the defect can capture an electron from the conduction-band bottom, which frees 3.36 eV. Its luminescence isn't settled, since its levels aren't, so these numbers are only for information. The atoms then move, by 5.4 amu^½ Å in mass-weighted distance, and give 1.31 eV to phonons, so the emission peaks at 2.05 eV. Of that relaxation, 0.37 eV is the correction for the cell's size, mostly for the ions' polarisation beyond it. The motion and its forces are only those within the cell. By the forces that set off that motion, the phonons' mean energy is 68 meV, and so the Huang–Rhys factor is 19. That makes the band 0.71 eV wide at half its height in the cold, and 0.76 eV at 300 K. The two states' parabolas cross 0.80 eV up, which is the classical barrier to capture without light. Any error in HSE06's gap passes into these energies.", "At a charge of +1 at least one starting structure didn't settle, or rearranged the whole cell, and is left out."]}, "run_times": {"this_property": ["Our DFT code, r²SCAN single point (56 atoms, 12 k-points): 60 s on 4 vCPUs (AMD EPYC).", "Our DFT code, HSE06 single point with band energies (56 atoms, 8 k-points, bands at 1 k-point): 4.8 min on 32 vCPUs (AMD EPYC).", "Our DFT code, r²SCAN single point with band energies (56 atoms, 45 k-points, bands at 4 k-points): 41 s on 16 vCPUs (AMD EPYC).", "Our DFT code, r²SCAN DFPT Γ-point phonons, permittivity and Born charges with their ground state (56 atoms, 12 k-points, further k-points of its own for the field's response): 6.8 min on 16 vCPUs (AMD EPYC).", "pydefect, finite-size charge corrections, 8 runs: 3 s each on 4 vCPUs (AMD EPYC), summing to 24 s.", "Its runs, timed or not, include those on the perfect crystal, and any on an element, but not those behind its hull of competing phases."]}}